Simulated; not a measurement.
{"formula": "ZrC", "space_group": "Fm-3m", "property": "the gap and the moments in HISS, a hybrid with two range separations", "method": {"name": "a middle-range hybrid, starting from the crystal as relaxed in r²SCAN", "program": "dft", "run_in": "HISS", "in_general": "HISS has exact exchange only at middle range (Lucero et al., 2012). Spin–orbit coupling and zero-point motion are left out. Allowing for those, in our tests it usually beat HSE06 in main-group semiconductors above 1.5 eV (tetrahedral ones mostly within 0.3), copper and silver halides, and wide-gap ionic crystals, though there it stays too narrow. Narrower gaps were too wide, and transition-metal oxides' by up to 3 eV. The DFT code gives the levels and the moments, and our own scripts find the band edges among them.", "caveats": ["The authors of HISS fitted its three parameters partly to the band gaps of a small set of solids, and this crystal may have been among them."]}, "notes": ["The DFT code calculated the crystal as relaxed in r²SCAN, with no atom moved, in HISS, which has exact exchange only at middle range, on PBE: at most 36%, where two electrons are 0.8 Å apart, and none where they meet or are far apart.", "The ground state has no moments and none were allowed here, so a gap that needs them would be missed."], "structure": {"cell": {"a": 4.711}, "sites": [["Zr", "4a", 0, 0, 0], ["C", "4b", 0.5, 0.5, 0.5]], "relaxed_in": "r²SCAN", "starting_structure": "a measured one from the Crystallography Open Database"}, "values": {"band_gap_by_HISS_in_eV": 0, "excess_of_the_least_direct_gap_over_the_band_gap_by_HISS_in_eV": null}, "notes_on_the_results": {"notes": ["Band gap (HISS): none.", "Band gap (r²SCAN): none, so it is a metal. Its electrons could fill whole bands, but these overlap the next by at least 1.32 eV. The density of states at the Fermi level, averaged over about 0.1 eV, is 0.13 per eV per atom."]}, "run_times": {"this_calculation": ["HISS single point with band energies (2 atoms, 8×8×8 k-mesh, bands at 3 k-points): 95 s on 16 vCPUs (Intel Xeon)."]}}